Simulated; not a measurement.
{"formula": "U2SeS", "space_group": "R-3m", "property": "band gap", "method": {"name": "HSE06, without phonons or spin–orbit coupling", "program": "dft", "known_error": "In our tests HSE06 left no gap in two magnets that are measured to have one of about 1 eV or more."}, "notes": ["The calculation keeps the crystal's symmetry, so it could miss a gap that needs orbitals or charges to order, or atoms to pair.", "The remaining notes are on the crystal's structure and ground state.", "A partly filled 5f shell has several states in r²SCAN, and a calculation can end in one that is up to 0.1 eV per atom above the lowest, with another gap and another ranking of the magnetic orders. In our tests, r²SCAN's volumes for metals with moments on uranium ran from 4% too small to 7% too large.", "DFT can miss strong correlation in the 5f bands of uranium, so the real states at the Fermi level may be quite different.", "r²SCAN can give a metal moments that are too large, or that the real one lacks, and can choose the wrong order."], "caution": "The crystal's structure or ground state is in some doubt; see the notes after the results.", "values": {"band_gap_eV": 0.0}, "structure": {"cell": {"a": 3.962, "c": 20.914}, "sites": [["U", "6c", 0, 0, 0.2439], ["Se", "3a", 0, 0, 0], ["S", "3b", 0, 0, 0.5]], "relaxed_in": "r²SCAN", "starting_structure": "a calculated one from the Alexandria database"}, "ground_state": {"method": "r²SCAN", "program": "dft", "energy_above_hull_meV_per_atom": 4, "band_gap_eV": 0.0, "band_gap_with_spin_orbit_eV": 0.0, "magnetic_order": "antiferromagnetic"}, "notes_on_the_results": {"notes": ["The remaining notes are on the crystal's structure and ground state.", "Learned potentials relaxed some other structures of this formula and put them higher, and DFT didn't calculate them, so one may still be lower.", "The ground state's moments on uranium are the spins alone, without the orbital moments that spin–orbit coupling brings. The real moments on uranium, and their order, may be quite different, and in many such metals they vanish.", "A distortion to a lower symmetry strains the crystal by up to 0.5%, which is averaged out in the structure that is given."]}, "run_times": {"this_property": ["HSE06 single point with band energies, 2 runs (4 atoms, 192 k-points, bands at 11 k-points, spin-polarised): 19 to 33 min each on 16 vCPUs.", "PBEsol+U single point, 4 runs (4 atoms, 30 k-points, spin-polarised): 12 to 73 s each on 4 vCPUs (Intel Xeon), summing to 2.0 min.", "PBEsol+U search for the lowest filling of the orbitals (4 atoms, 30 k-points, spin-polarised, light settings): 62 s on 4 vCPUs (Intel Xeon).", "HSE06 single point with band energies, with its SCF unconverged, 4 runs (4 atoms, 192 k-points, bands at 11 k-points, spin-polarised): 99 s to 5.5 min each on 16 vCPUs (Intel Xeon), summing to 14 min.", "Together these used 18 vCPU-hours."]}}